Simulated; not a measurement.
{"formula": "FeRhP6", "space_group": "C2/m", "property": "orbital make-up of the electronic states", "method": {"name": "r²SCAN, with Löwdin's projections of the states", "program": "our DFT code", "known_error": "In our tests on 61 crystals, our DFT code and VASP agreed within 0.05 eV on a centre and 1 point on a share nine times in ten, but another choice of orbitals often changes a share by 10 to 60% of itself, and typically moves a centre by 0.1 eV, or by 0.3 for an early metal's d and 0.7 for a metal's p."}, "notes": ["Our DFT code projects the states on free atoms' orbitals, made orthogonal by Löwdin's method, and our own script averages over energy, so counts and shares are approximate.", "A shell's centre is the mean energy of the middle 80% of its filled states, over all its element's atoms, and its marks are the means around their 10% and 90% points. Its count includes its share of the bonds, so a formally empty shell has one too.", "Energies are from the Fermi level, and states are counted down to −12 eV, or −17 for P 3p. A shell may have gaps between its marks, so its centre is a mean and needn't be a level. Weight in a distant band can pull a mark far out, and the centre too.", "Densities of states are of both spins, and are converged to about 5%, except beside narrow peaks and in dips. Those at the Fermi level are averaged over about 0.1 eV, so beside a steep edge they take in its tail.", "The rest of the states lies in shells that aren't named, such as most elements' outer s, or in no orbital, as between the atoms. Most metals' empty p shells aren't projected on, so their neighbours' counts and shares take in part of that weight.", "The remaining notes are on the crystal's structure and ground state.", "r²SCAN puts the magnetic metals Cr, Fe and Co too low in energy beside many of their compounds, so one that has been made can seem unstable, most of all where that element is among its competing phases.", "r²SCAN can give a metal moments that are too large, or that the real one lacks, and can choose the wrong order."], "caution": "The crystal's structure or ground state is in some doubt; see the notes after the results.", "values": {"filled_shells": {"Fe 3d": {"electrons_per_atom": 7.0, "centre_eV": -1.91, "lower_mark_eV": -4.4, "upper_mark_eV": -0.6}, "Rh 4d": {"electrons_per_atom": 8.2, "centre_eV": -3.31, "lower_mark_eV": -6.2, "upper_mark_eV": -1.6}, "P 3p": {"electrons_per_atom": 3.4, "centre_eV": -4.08, "lower_mark_eV": -9.2, "upper_mark_eV": -1.2}}, "states_at_the_fermi_level_per_eV_per_atom": 0.082, "mean_states_per_eV_per_atom_in_ranges_from_the_fermi_level": {"−1.5 to 0 eV": 0.58, "−0.3 to 0 eV": 0.2, "0 to 0.3 eV": 0.29, "0 to 1.5 eV": 0.12}, "shares_at_the_fermi_level_percent": {"Fe 3d": 48, "P 3p": 40, "Rh 4d": 4, "the rest": 8}, "states_at_the_fermi_level_per_eV_per_atom_of_its_element": {"Fe 3d": 0.32, "Rh 4d": 0.026, "P 3p": 0.044}}, "structure": {"cell": {"a": 11.128, "b": 7.9, "c": 7.885, "beta": 134.78}, "sites": [["Fe", "4e", 0.25, 0.25, 0], ["Rh", "4f", 0.25, 0.25, 0.5], ["P", "4i", 0.138, 0, 0.2807], ["P", "4i", 0.1458, 0, 0.9971], ["P", "8j", 0.0078, 0.3543, 0.6502], ["P", "8j", 0.1463, 0.3579, 0.1383]], "relaxed_in": "r²SCAN", "starting_structure": "a calculated one from the Alexandria database"}, "ground_state": {"method": "r²SCAN", "program": "our DFT code", "energy_above_hull_meV_per_atom": 44, "magnetic_order": "antiferromagnetic"}, "notes_on_the_results": {"notes": ["Within 1.5 eV of the Fermi level the density of states, per eV and atom and averaged over about 0.1 eV, is highest (0.91) at the lower end of that range. Within 1.5 eV of the Fermi level it is lowest (0.009) at +1.05 eV.", "The remaining notes are on the crystal's structure and ground state.", "The ground state's bands, in r²SCAN, touch or overlap only slightly, and that functional can close a real gap."]}, "run_times": {"this_property": ["Our DFT code, r²SCAN single point with density of states (32 atoms, 5×5×5 k-mesh, 9×9×9 k-mesh for the density of states, spin-polarised): 4.3 min on 16 vCPUs (AMD EPYC)."]}}